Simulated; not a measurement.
{"material": "amorphous In₆₁Si₂₁Ga₁₁W₇ oxide", "nominal_atomic_percent": {"Ga": 4.06, "In": 22.51, "O": 63.1, "Si": 7.75, "W": 2.58}, "how_its_cells_were_made": "The learned potential PET-MAD-S 1.6 cooled 6 melts of about 98 atoms (starting temperature 3200 to 3900 K) at 70 to 87 K/ps, with its pressure corrected to DFT's, to 45% of their starting temperature, and then to 300 K in a few ps. VASP, in r²SCAN+rVV10 without spin, then relaxed each glass's atoms and volume at 0 K. Springs kept the hot anions from pairing. So fast a quench leaves more disorder than a real glass has, and the composition may really crystallise or unmix.", "cell": "Number 4 of 5. One cell's values scatter about the glass's.", "atoms_in_the_cell": {"Ga": 4, "In": 22, "O": 62, "Si": 7, "W": 3}, "structure": {"method": "A learned potential's quench, last relaxed in r²SCAN+rVV10 by our DFT code.", "cubic_cell_side_angstrom": 10.752, "positions_angstrom": {"Ga": [[6.02, 4.64, 8.65], [7.37, 2.81, 3.09], [1.18, 3.9, 0.92], [4.98, 1.85, 6.72]], "In": [[4.25, 8.41, 1.52], [1.48, 2.02, 8.89], [6.0, 4.89, 5.45], [4.45, 0.9, 2.33], [2.28, 0.64, 4.81], [0.2, 4.28, 4.14], [8.6, 6.51, 4.16], [4.64, 7.69, 8.82], [7.74, 2.0, 10.34], [7.78, 9.7, 2.0], [3.01, 4.01, 6.02], [4.86, 5.13, 2.35], [4.21, 0.17, 9.88], [2.71, 6.75, 4.25], [1.44, 0.56, 1.23], [9.43, 9.56, 10.03], [1.46, 7.05, 10.36], [7.9, 7.23, 7.77], [0.18, 6.57, 6.69], [9.0, 4.25, 7.63], [6.64, 10.24, 7.92], [9.63, 9.39, 5.34]], "O": [[9.21, 8.32, 3.14], [8.04, 1.09, 8.37], [2.15, 8.86, 2.72], [6.52, 4.36, 3.5], [0.59, 7.38, 4.19], [3.37, 7.78, 10.48], [0.0, 9.76, 1.31], [4.37, 0.04, 4.37], [3.51, 2.28, 9.99], [4.41, 3.16, 1.71], [1.64, 6.27, 8.34], [0.48, 8.7, 6.71], [9.62, 6.11, 8.27], [5.34, 4.27, 10.33], [7.61, 3.65, 9.06], [6.55, 9.42, 4.77], [8.14, 3.16, 1.43], [4.14, 8.0, 5.08], [0.96, 2.24, 0.12], [10.25, 2.55, 7.84], [10.5, 0.16, 8.61], [7.09, 5.36, 7.14], [9.63, 5.03, 5.61], [6.56, 6.66, 9.45], [8.62, 0.01, 3.72], [1.73, 0.31, 6.86], [3.4, 10.43, 0.97], [0.51, 8.65, 9.43], [2.46, 1.3, 2.86], [0.58, 2.26, 4.9], [9.45, 0.57, 6.14], [8.04, 8.22, 0.4], [0.39, 10.37, 4.18], [2.11, 0.08, 9.41], [5.72, 9.76, 2.12], [0.43, 7.08, 1.4], [6.42, 0.94, 5.95], [2.97, 8.73, 7.87], [2.28, 3.73, 7.98], [8.37, 9.15, 8.24], [9.32, 5.08, 2.83], [10.27, 4.48, 0.38], [1.55, 4.34, 2.63], [4.9, 0.63, 8.0], [2.27, 4.94, 10.42], [5.88, 6.87, 1.32], [5.97, 8.18, 6.99], [6.53, 6.83, 4.67], [5.58, 9.38, 9.58], [8.73, 2.66, 4.32], [4.15, 5.63, 8.37], [3.49, 2.1, 5.69], [7.98, 5.61, 0.6], [5.21, 3.64, 7.04], [3.48, 6.63, 2.37], [10.4, 1.66, 2.37], [1.58, 5.4, 5.53], [4.12, 5.06, 4.6], [8.94, 7.59, 5.91], [5.74, 1.6, 0.17], [8.41, 0.22, 0.42], [6.34, 1.29, 3.34]], "Si": [[9.52, 1.08, 7.68], [5.96, 0.19, 4.58], [5.71, 8.11, 5.34], [7.1, 6.9, 0.26], [4.7, 2.91, 0.11], [8.99, 4.61, 1.29], [2.65, 5.09, 8.82]], "W": [[0.43, 8.41, 2.59], [9.96, 1.3, 4.01], [1.47, 9.64, 8.0]]}}, "density": {"method": "The volume that VASP's r²SCAN+rVV10 gave after the learned potential's quench.", "known_error": "It was 4% from the measured density (root mean square) in 45 oxide glasses and dense films.", "g_per_cm3": 6.07}, "thermal_conductivity": {"method": "Calculated by the harmonic theory of Allen and Feldman, in r²SCAN+rVV10 without spin, by our plane-wave PAW DFT code. That relaxed the cell's atoms again at its volume, to 0.003 eV/Å, and found its force constants by perturbation theory, at 500 eV and Γ. They were interpolated to 4×4×4 wavevectors, with the long-ranged forces of the Born charges. A mode's diffusivity sums its couplings to the others by the heat flux, and we gave that sum's delta function a Gaussian's standard deviation of 1.1 meV, which is four spacings of the lower half of the modes. The modes have Bose–Einstein statistics, and the structure is frozen at every temperature. Anharmonicity, the long free paths of sound waves, any electrons' heat and a film's interfaces are left out.", "known_error": "It usually reads low, and it failed its check on films. For about 55 bulk oxide glasses at room temperature, it gave a median 0.8 of the measured value, and 0.65 to 1.1 for eight in ten. About a quarter of those were measured as diffusivities, which we multiplied by our own heat capacities. For 19 oxide and nitride films the median was 0.8 too, but that range was 0.5 to 1.6, and it predicted the changes between one laboratory's films no better than assuming none. In–Zn and In–Ga–Zn oxides read 0.45 to 0.75, and no oxide of Hf or Zr could be checked. Other temperatures are nearly unchecked, and the cold values can be much lower still, as Si₃N₄'s was at 100 K.", "cautions": ["Some of these results are doubtful; see the notes after them."], "at_300_k_w_per_m_k": 0.687, "along_x_y_and_z_at_300_k_w_per_m_k": [0.653, 0.745, 0.662], "by_temperature_w_per_m_k": {"100 K": 0.406, "150 K": 0.518, "200 K": 0.595, "250 K": 0.648, "300 K": 0.687, "400 K": 0.736, "500 K": 0.764, "600 K": 0.781}, "notes_on_the_results": {"cautions": ["In this cell, some interpolated modes away from Γ are imaginary, and are left out."]}}, "dielectric_response": {"method": "Perturbation theory in r²SCAN+rVV10 by our DFT code, on a shifted 2×2×2 mesh, with the ions' part from the harmonic modes at Γ. One soft mode can dominate that part in a cell.", "known_error": "These weren't themselves checked against measurements. In 356 oxide cells both constants were a median 2% above those of a method in VASP, whose static constant erred by about 25% against measured oxides. That one was 1.6 to 1.8 times too high for five of nine films with much La or Zr, and only 0.4 to 0.6 of the four highest measured constants, those of Nb₂O₅, SrTa₂O₆, LaLuO₃ and a bismuth borate.", "electronic_dielectric_constant": 3.92, "static_dielectric_constant": 14.6, "mean_born_charges_e": {"Ga": 3.03, "In": 3.33, "O": -2.04, "Si": 3.33, "W": 5.87}}, "notes_on_the_results": {"remarks": ["One melt gave no relaxation. The relaxation stalled."]}, "run_times": ["r²SCAN+rVV10 relaxation, perturbation theory with a field and Allen–Feldman sums in our DFT code (98 atoms): 517 s on 16 vCPUs (AMD EPYC)."]}